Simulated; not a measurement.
{"formula": "Ni2Pd6Cu", "space_group": "Fmmm", "property": "magnetic ground state among collinear orders", "method": {"name": "r²SCAN", "program": "dft", "known_error": "On metals of V to Ni other than oxides and halides in our tests, it told rightly whether a magnet has a net moment or is an antiferromagnet in 82 of 96, made strong magnets' net moments 14% too large on average, and gave moments to 13 of 22 that have no magnetic order. Its competing phases and elements may have used any of our builds. Put on one zero, their energies agreed within 0.13 meV per atom in nine of ten, but about one magnetic run in fifty ended in another state."}, "notes": ["The moments are spins alone, and a site's is that within a sphere whose radius is about 0.4 of its atom's shortest bond.", "A label such as Pd1 counts that element's sites, in the structure's order.", "Moments that are too large can reverse the polarisation's sign, as they do in iron.", "In our tests r²SCAN made most magnetic metals' net moments too large, a few by over half. A weak moment can be several times too large, and even a large one may not be real."], "caution": "Some of these results are doubtful; see the notes after them.", "values": {"magnetic_order": "ferromagnetic", "kind_of_order_is_decided_in_this_method": false, "net_moment_μB_per_formula_unit": 3.65, "magnetisation_T": 0.34, "site_moments_μB": {"Ni": 1.16, "Pd1": 0.23, "Pd2": 0.25, "Cu": 0.06}, "list_of_orders_from_another_structure_or_filling": [{"order": "spins opposed in none of the Ni–Ni pairs at 2.77 Å, none at 3.87 Å and half at 5.77 Å", "energy_meV_per_magnetic_atom": -14.0}, {"order": "parallel spins", "energy_meV_per_magnetic_atom": 0}, {"order": "spins opposed in half of the Ni–Ni pairs at 2.77 Å, none at 3.87 Å and half at 5.77 Å", "energy_meV_per_magnetic_atom": 24}, {"order": "spins opposed in none of the Ni–Ni pairs at 2.77 Å, none at 3.87 Å and all at 5.77 Å", "energy_meV_per_magnetic_atom": 24}, {"order": "spins opposed in all of the Ni–Ni pairs at 2.77 Å, none at 3.87 Å and 1/3 at 5.77 Å", "energy_meV_per_magnetic_atom": 60}]}, "structure": {"cell": {"a": 3.901, "b": 10.882, "c": 11.674}, "sites": [["Ni", "8i", 0, 0, 0.3335], ["Pd", "8h", 0, 0.3423, 0], ["Pd", "16m", 0, 0.1571, 0.1671], ["Cu", "4a", 0, 0, 0]], "relaxed_in": "r²SCAN", "starting_structure": "a calculated one from the Alexandria database"}, "ground_state": {"method": "r²SCAN", "program": "dft", "energy_above_hull_meV_per_atom": 7}, "notes_on_the_results": {"notes": ["Opposed spins lay about as low or lower in the rougher runs, and that order may not have been relaxed in the structure by which parallel spins then gained, so the kind of order isn't decided.", "By their coarse meshes of k-points, the list's energies can be several meV off.", "The runs in the list of orders had another structure, spin state or filling of the orbitals than the ground state, so their energies don't measure the coupling of its spins.", "The polarisation is averaged over about 0.1 eV, and is negative since it favours the minority spin.", "This is the lowest state found from 12 collinear starts. The list's distances and energies, per Ni, are from rougher runs with fewer k-points, on the structure to which parallel spins first relaxed. With the two compared states relaxed and with the full k-points, the best other state lies 4.8 meV per Ni higher. The best other state turns over less often than the simplest orders do, as with two layers up and two down, or unevenly, as with one spin in four. Against parallel spins, the lowest of the simplest lies at +24 meV per Ni in the rougher runs. The list leaves out further states, from +28 up.", "Parallel spins gain 25 meV per Ni by a distortion that changes the crystal's symmetry, to which an opposed order led, and the comparison allows for that.", "A distortion to a lower symmetry shifts atoms by up to 0.01 Å, which is averaged out in the structure that is given."]}}